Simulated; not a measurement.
{"formula": "CdZnTe2", "space_group": "P-4m2", "property": "point defect", "of": {"defect": "Al on Zn's site"}, "method": {"name": "r²SCAN+rVV10 supercell at one k-point, searched from several starting structures in PBEsol, corrected for its size, and set against HSE06's band edges", "program": "VASP 6.6.1, with our DFT code for the band edges and the permittivity, and pydefect 0.10.1 for the correction", "known_error": "Twenty donors' levels were 0.15 eV from measured ones on average, but the seven deeper than 0.1 eV were 0.4 off and the worst 1.4; formation energies were 0.5 eV off for Schottky and Frenkel pairs, nearly all in halides, and a like calculation of neutral oxygen vacancies was 0.8 eV off."}, "notes": ["Charges from +1 to −1 were calculated, in a supercell of 48 atoms whose images lie 11.8 Å apart. There, at one mean-value k-point, away from Γ, VASP relaxed nine defect structures with PBEsol, and then, with r²SCAN+rVV10, the best at each charge that the defect held. A relaxation stops, often at its first step in the second functional, once it is predicted to gain under 4 meV more in the first or 8 meV in the second, and that gain is counted. One that runs out of steps may have up to 50 meV left. The size correction (after Kumagai and Oba) uses a static permittivity of 10.4 to 10.6 by axis.", "A DX centre isn't ruled out, since the search has missed that deep state of charge −1 in other such donors. Only the nearest neighbours are listed, so longer bonds may be left out.", "The remaining notes are on the crystal's structure and ground state.", "The gap in r²SCAN+rVV10 is typically 20 to 30% too narrow, by our tests.", "With spin–orbit coupling a gap in r²SCAN+rVV10 is usually too narrow, so it needn't be nearer the real one than the gap without."], "structure": {"cell": {"a": 4.436, "c": 6.346}, "sites": [["Cd", "1a", 0, 0, 0], ["Zn", "1c", 0.5, 0.5, 0.5], ["Te", "2g", 0, 0.5, 0.2705]], "relaxed_in": "r²SCAN+rVV10", "starting_structure": "an ordered model of a disordered alloy, made by putting other elements into a structure from the Materials Project or the Crystallography Open Database and relaxing it with the learned potential PET-OMat"}, "values": {"host_band_gap_eV": 1.82, "stable_charges": [1, 0], "transition_levels": [{"charges": "+1/0", "above_valence_band_eV": 1.8, "below_conduction_band_eV": 0.01, "kind": "shallow donor"}], "formation_energy_with_fermi_level_at_valence_band_top_eV": {"+1": -0.86, "0": 0.94, "-1": 3.29}, "formation_energy_with_fermi_level_in_mid_gap_eV": 0.04, "growth_for_these_energies": {"favours_the_defect": "most", "chemical_potentials_from_elements_at_0_K_eV": {"Al": 0.0, "Zn": -0.12}, "in_equilibrium_with": ["the phases into which the crystal would decompose, in its place", "elemental Al", "solid CdTe from the Materials Project", "solid CdAl₂Te₄ from the Materials Project"]}}, "ground_state": {"method": "r²SCAN+rVV10", "program": "our DFT code", "energy_above_hull_meV_per_atom": 12, "magnetic_order": "none"}, "notes_on_the_results": {"notes": ["Aligned by the mean electrostatic potential, HSE06's valence-band top lies 0.24 eV below r²SCAN+rVV10's, and its conduction-band bottom 0.21 eV above r²SCAN+rVV10's, whose gap is 1.37 eV with the supercell's settings. These values leave out spin–orbit coupling, which narrows the ground state's gap by 0.27 eV. Unless it is said below, a deep level stays put while those edges move, so its depth changes by that edge's shift.", "The level (+1/0) is shallow: no deeper state of its electron was found by a search that began in PBEsol, and a hydrogen-like model with a calculated band mass of 0.12 free-electron masses binds it by roughly 0.015 eV. No negative state was found to be stable in the gap (though the crossing (+1/−1) lies only 0.26 eV inside the conduction band).", "At a charge of +1, it has 4 Te at 2.66 Å, where Zn had 4 Te at 2.65 Å.", "At a charge of −1 it or the atoms near it can rearrange, but the best such structure that was found misses being stable by 0.53 eV where it comes nearest: it has 3 Te at 2.79 to 2.85 Å, 2 Cd at 3.03 Å and 1 Zn at 3.13 Å, where Zn had 4 Te at 2.65 Å, and lies 2.0 Å off the site.", "These energies put the crystal 12 meV per atom above its competing phases of other formulas, which is within the functional's error, so it is taken as level with them, which narrows the chemical potentials' range or fixes them.", "With the Fermi level less than 0.86 eV above the valence-band top its energy is below zero, so it would form until it had pushed the Fermi level back.", "The remaining notes are on the crystal's structure and ground state.", "Another structure of this formula, one from the Materials Project in space group I-42d, lies 8 meV per atom below the crystal."]}, "run_times": {"this_property": ["Our DFT code, r²SCAN single point, 2 runs (4 atoms): 5 s (72 k-points) and 7 s (294 k-points) on 4 vCPUs (AMD EPYC).", "Our DFT code, r²SCAN single point with band energies, 3 runs (4 atoms): from 4 s (72 k-points, bands at 13 k-points) to 10 s (72 k-points, bands at 66 k-points) on 4 vCPUs (AMD EPYC), summing to 18 s.", "Our DFT code, HSE06 single point with band energies (4 atoms, 108 k-points, bands at 2 k-points): 22 s on 16 vCPUs (Intel Xeon).", "Our DFT code, r²SCAN DFPT Γ-point phonons, permittivity and Born charges with their ground state (4 atoms, 245 k-points, 700-point k-mesh for the density and further k-points of its own for the field's response): 1.8 min on 4 vCPUs (Intel Xeon Platinum 8375C).", "pydefect, finite-size charge corrections, 15 runs: 1 to 3 s each on 4 vCPUs, summing to 31 s.", "Its runs, timed or not, include those on the perfect crystal, and any on an element, but not those behind its hull of competing phases."]}}